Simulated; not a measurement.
{"formula": "Ba5Gd8Zn4O21", "space_group": "I4/m", "property": "refractive index and optical absorption", "method": {"name": "r²SCAN by independent particles, moved to HSE06's gap, without excitons, local fields, phonons or spin–orbit coupling", "program": "dft", "known_error": "We have no test on magnets, and in our tests on 54 other crystals with direct gaps over 1.2 eV, it missed the refractive index measured below the gap by 3% on average."}, "notes": ["In a magnet one shift for all transitions is crude, and those within an ion's own shell, which colour many such crystals, are missing. r²SCAN misplaces the f levels of Gd, so the transitions from or to them are unreliable.", "Coordinates of k are in the reciprocal axes of the conventional cell.", "The remaining notes are on the crystal's structure and ground state.", "The gap in r²SCAN is typically 20 to 30% too narrow, by our tests.", "r²SCAN can choose the wrong magnetic order, or give one to a crystal that really has none."], "caution": "The crystal's structure or ground state is in some doubt; see the notes after the results.", "values": {"refractive_index_at_long_wavelengths": 2.01, "electronic_permittivity": 4.05, "refractive_index_at_589_nm": 2.05, "refractive_index_at_589_nm_by_polarisation": {"across c": 2.06, "along c": 2.04}, "birefringence_at_long_wavelengths": 0.014, "birefringence_at_589_nm": 0.015, "abbe_number": 39, "onset_of_direct_absorption_at_1_per_μm_eV": 5.33, "onset_above_band_gap_eV": 0.58, "onset_of_direct_absorption_at_10_per_μm_eV": 5.74, "direct_absorption_at_589_nm_per_μm": 0, "efficiency_of_an_ideal_solar_cell_0.5_μm_thick_by_direct_absorption_percent": 0.0}, "structure": {"cell": {"a": 13.901, "c": 5.763}, "sites": [["Ba", "2a", 0, 0, 0], ["Ba", "8h", 0.1383, 0.4663, 0], ["Gd", "8h", 0.167, 0.7525, 0], ["Gd", "8h", 0.3566, 0.5886, 0], ["Zn", "8h", 0.041, 0.2525, 0], ["O", "2b", 0, 0, 0.5], ["O", "8h", 0.0342, 0.6268, 0], ["O", "16i", 0.0465, 0.8214, 0.2474], ["O", "16i", 0.1467, 0.2599, 0.2446]], "relaxed_in": "r²SCAN", "starting_structure": "a measured one from the Crystallography Open Database"}, "ground_state": {"method": "r²SCAN", "program": "dft", "energy_above_hull_meV_per_atom": 0, "magnetic_order": "antiferromagnetic", "kind_of_order_is_decided_in_this_method": false}, "notes_on_the_results": {"notes": ["Every transition is moved up by 1.12 eV, which makes the least direct gap 4.77 eV, as in HSE06. The band gap in HSE06 is 4.74 eV, and without phonons nothing is absorbed between the two.", "The transition across r²SCAN's least direct gap, at the zone-boundary point k = (0.5, 0.5, 0), is weak: its Kane energy 2|p|²/m is 0.01 eV, as a mean over polarisations (0.00 across c and 0.03 along c). The first transition at that point whose mean Kane energy is 1 eV or more lies 1.26 eV higher.", "Direct absorption that is under 1 per μm, but can still matter in a thick piece, begins at the least direct gap of 4.77 eV.", "Some polarisation reaches 1 per μm at 5.17 eV, and at 5.36 eV all of them do, a spread of 0.19 eV. By axis, it is first reached at 5.36 eV across c and 5.17 eV along c. In between, the strongest absorption falls back to 1.4 per μm, at 5.28 eV.", "Up to 12 eV, the mean ε₂, smoothed by 0.1 eV, has a peak of 5.3 at 9.2 eV.", "The onsets share the error of HSE06's gap. In our tests on crystals other than halides to which it gave 4 to 6 eV, HSE06 missed 14 measured band gaps by 0.4 eV on average, nearly always too narrow, and 28 edges of absorption by as much, either way.", "The remaining notes are on the crystal's structure and ground state.", "The magnetic order is undecided, since the lowest states are too close to rank with confidence."]}, "run_times": {"this_property": ["HSE06 single point (38 atoms, 24 k-points, spin-polarised): 1.8 min on 32 vCPUs (AMD EPYC).", "r²SCAN single point with independent-particle optics (38 atoms, 81 k-points, 422 bands, k·p interpolation between the k-points, spin-polarised): 6.5 min on 16 vCPUs (AMD EPYC).", "r²SCAN single point with independent-particle optics (38 atoms, 81 k-points, 1 k-point for the optics, 188 empty bands, spin-polarised): 5.2 min on 16 vCPUs (AMD EPYC).", "Together these used 4.1 vCPU-hours."]}}